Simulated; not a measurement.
{"formula": "FrAmCl6", "space_group": "R-3m", "property": "relaxed structure and formation energy", "method": {"name": "r²SCAN+rVV10", "program": "dft", "known_error": "On compounds of Pa to Cm in our tests, with or without rVV10, it missed over 50 measured formation enthalpies by 0.07 to 0.08 eV per atom and 147 volumes by 2.2% on average."}, "notes": ["DFT took every step of the relaxation. No distortion of lower symmetry was looked for, except any that an order of spins or orbitals brings, so the crystal may be unstable against one.", "The values with spin–orbit coupling rest on a further run, with no atom moved and the spins started along c. All the others leave it out. With Pa to Cm we haven't tested the coupling's effect on the formation energy against measurement, and it can differ much between functionals and between programs.", "The hull is built from a list of measured and predicted phases of these elements, in the same method. Most of those were relaxed by a learned potential and then loosely by DFT, which in a few left the potential's cell as it was.", "The density takes Am's mass number as 243.", "Our list of phases has no other structure of this formula, so none was compared.", "Nearly all the compounds of Am and Fr from which the hull is built are copies of like elements' compounds, so a missing competing phase is likelier than usual.", "A partly filled 5f shell has several states in r²SCAN, and a calculation can end in one that is up to 0.1 eV per atom above the lowest, with another gap and another ranking of the magnetic orders. In our tests against measurement, r²SCAN bound trivalent americium too weakly, by about 0.8 eV for each Am atom, and tetravalent by 0.4. So it can make americium divalent where it really isn't.", "The moments on americium are the spins alone, without the orbital moment. In trivalent americium, the usual kind, the orbital moment cancels the spin, so americium may really have no moment.", "Francium and americium have no stable isotopes, so this crystal is radioactive.", "Its gap is called direct or indirect in the zone of the magnetic cell, which is twice as large as the crystal's primitive cell and folds its bands. r²SCAN puts the filled 5f levels of americium too high and the empty ones too low, so the real gap may be much wider than r²SCAN's, as it was by 1.5 to 2 eV in our tests of three dioxides.", "r²SCAN+rVV10 can choose the wrong magnetic order, or give one to a crystal that really has none."], "values": {"formation_energy_eV_per_atom": -1.784, "energy_above_hull_meV_per_atom": 89, "band_gap_eV": 0.68, "gap_is_direct": false, "least_direct_gap_eV": 0.71, "density_g_per_cm3": 4.39, "volume_Å3_per_atom": 32.07, "magnetic_order": "antiferromagnetic", "kind_of_order_is_decided_in_this_method": true, "net_moment_μB_per_formula_unit": 0.0, "formation_energy_with_spin_orbit_eV_per_atom": -1.842, "band_gap_with_spin_orbit_eV": 0.7, "dimensions_of_bonding": 3, "is_polar": false, "nearest_neighbours_Å": {"Am–Cl": 2.52, "Fr–Cl": 3.66}, "neighbours": {"Fr": "12 Cl (6 at 3.66 and 6 at 3.69 Å)", "Am": "6 Cl at 2.52 Å [AmCl₆ octahedron]", "Cl": "1 Am at 2.52 Å and 2 Fr at 3.66 and 3.69 Å"}, "lowest_mixture_of_other_formulas": [{"formula": "Fr2AmCl6", "space_group": "P-3m1", "share_of_atoms": 0.562, "formation_energy_eV_per_atom": -2.192, "structure_is_by_analogy": true}, {"formula": "AmCl3", "space_group": "P6_3/m", "share_of_atoms": 0.25, "formation_energy_eV_per_atom": -2.402}, {"formula": "Cl2", "space_group": "Cmce", "share_of_atoms": 0.188, "formation_energy_eV_per_atom": -0.207, "structure_is_from": "the Materials Project"}], "energy_above_that_mixture_meV_per_atom": 89}, "structure": {"cell": {"a": 9.871, "c": 9.12}, "sites": [["Fr", "3a", 0, 0, 0], ["Am", "3b", 0, 0, 0.5], ["Cl", "18h", 0.1191, 0.8809, 0.6621]], "relaxed_in": "r²SCAN+rVV10", "before_relaxation": {"source": "a guess, made by putting other elements into another crystal's structure, with its cell estimated from like compounds, by learned potentials and a fit to DFT's volumes", "left_out_as_compressed": true, "compared_with": "the relaxed cell, which is over 3% larger"}}, "notes_on_the_results": {"notes": ["The formation energy is relative to bcc Fr (a calculated form, as the solid has never been made), double hcp Am (antiferromagnetic in r²SCAN+rVV10, unlike the real metal) and Cl₂ molecules.", "The relaxed crystal is itself among the listed phases, one built by analogy with a form of CsUCl₆.", "Spin–orbit coupling changes the gap by at most a third, and on average narrows the direct gaps by under a third of the least one, so the bands are taken not to be inverted by it."]}, "run_times": {"relaxation_and_ground_state": ["r²SCAN+rVV10 single point, 5 runs (spin-polarised): from 44 s (8 atoms, 54 k-points, light settings) to 1.8 min (8 atoms, 160 k-points) on 4 vCPUs (Intel Xeon), summing to 5.4 min.", "r²SCAN+rVV10 single point, 4 runs (16 atoms, spin-polarised): from 21 s (32 k-points, light settings) to 81 s (80 k-points) on 16 vCPUs (Intel Xeon), summing to 3.6 min.", "r²SCAN+rVV10 relaxation (8 atoms, 100 k-points, spin-polarised, 5 steps): 70 s on 16 vCPUs (Intel Xeon).", "r²SCAN+rVV10 single point with band energies, 3 runs (16 atoms, spin-polarised): from 61 s (24 k-points, bands at 11 k-points) to 2.2 min (80 k-points, bands at 51 k-points) on 16 vCPUs (Intel Xeon), summing to 5.2 min.", "r²SCAN+rVV10+SOC single point with band energies, 2 runs (16 atoms, 24 k-points): 5.2 min (bands at 11 k-points) and 35 min (with a search for the band edges over many further k-points) on 16 vCPUs (Intel Xeon).", "Together these used 14 vCPU-hours."]}}